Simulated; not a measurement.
{"formula": "BaSr(O2)2", "space_group": "C2/m", "property": "point defect", "of": {"defect": "O vacancy", "site": ["O", "4i", 0.3957, 0, 0.044]}, "method": {"name": "r²SCAN supercell at one k-point, searched from several starting structures in PBEsol, corrected for its size, and set against HSE06's band edges", "program": "VASP 6.6.1, with our DFT code for the band edges and the permittivity, and pydefect 0.10.1 for the correction", "known_error": "Seven anion vacancies' levels were 0.6 eV from measured ones on average; formation energies were 0.5 eV off for Schottky and Frenkel pairs, nearly all in halides, and a like calculation of neutral oxygen vacancies was 0.8 eV off."}, "notes": ["Charges from +2 to −2 were calculated, in a supercell of 48 atoms whose images lie 10.0 Å apart. There, at one mean-value k-point, away from Γ, VASP relaxed nine defect structures with PBEsol, and then, with r²SCAN, the best at each charge that the defect held. A relaxation stops, often at its first step in the second functional, once it is predicted to gain under 4 meV more in the first or 8 meV in the second, and that gain is counted. One that runs out of steps may have up to 50 meV left. The size correction (after Kumagai and Oba) uses a static permittivity of 12 to 23 by axis. Of two sites it is on the one that is lowest at a charge of 0, by 0.09 eV in PBEsol. Its other charges were started only there, and on another site its levels may differ.", "The remaining notes are on the crystal's structure and ground state.", "The gap in r²SCAN is typically 20 to 30% too narrow, by our tests."], "caution": "Some of these results are doubtful; see the notes after them.", "values": {"stable_charges": null, "transition_levels": null, "formation_energy_with_fermi_level_at_valence_band_top_eV": null, "formation_energy_with_fermi_level_in_mid_gap_eV": null}, "structure": {"cell": {"a": 6.689, "b": 5.196, "c": 5.378, "beta": 91.02}, "sites": [["Ba", "2a", 0, 0, 0], ["Sr", "2d", 0, 0.5, 0.5], ["O", "4i", 0.1111, 0, 0.4974], ["O", "4i", 0.3957, 0, 0.044]], "relaxed_in": "r²SCAN", "starting_structure": "a calculated one from the Open Quantum Materials Database"}, "ground_state": {"method": "r²SCAN", "program": "our DFT code", "energy_above_hull_meV_per_atom": 37, "magnetic_order": "none"}, "notes_on_the_results": {"notes": ["The band edges are HSE06's, by our DFT code, 4.7 eV apart. Aligned by the mean electrostatic potential, HSE06's valence-band top lies 0.82 eV below r²SCAN's, and its conduction-band bottom 0.43 eV above r²SCAN's, whose gap is 3.46 eV with the supercell's settings. Unless it is said below, a deep level stays put while those edges move, so its depth changes by that edge's shift.", "The defect's levels aren't settled, since at a charge of +1 a run didn't finish or didn't settle, and at a charge of −2 the whole cell rearranged. Started from the same rearrangement, the perfect supercell falls by 0.88 eV in PBEsol, so at the search's rough settings the crystal itself isn't stable.", "The study goes on without counting those runs of the defect, so none of the numbers below is settled. That leaves no calculated state at a charge of +1 and −2, though one there may be stable. It may lie far lower, so any formation energy below may be far too high, and any charge beyond those that were calculated is a guess. Started from the distortion around one of the defect's states, the perfect supercell falls by 0.74 eV in PBEsol, and each state's energy may hold a gain of that kind. As the Fermi level rises through the gap, the defect's charge goes from 0 to −1. (0/−1) lies 2.23 eV above the valence-band top and 2.48 eV below the conduction-band bottom.", "At a charge of 0, its nearest O (at first 1.48 Å away) moves about 0.6 Å inwards. At a charge of −1, with one unpaired electron and 92% of the atoms' spin on two O, its nearest O (at first 1.48 Å away) moves about 0.45 Å inwards.", "Formation energy, not settled: −0.45 eV with the Fermi level in mid-gap (−0.33 eV at the valence-band top and −2.80 eV at the conduction-band bottom), with a chemical potential, counted from the element at 0 K, of −0.34 eV for O, in equilibrium with solid SrO₂ from OQMD and solid SrO from the Materials Project. By these energies the crystal can't form from O₂ at 1000 K and 1 bar (−1.10 eV for O), so, of the growths that its competing phases allow, the one that needs the least of that gas is taken, whether or not it is the best. Where the energy is below zero, the defect would form until it had moved the Fermi level. These energies put the crystal 37 meV per atom above its competing phases of other formulas, so it is taken as level with them, which narrows the chemical potentials' range or fixes them.", "At a charge of 0 the defect can capture an electron from the conduction-band bottom, which frees 2.48 eV. Its luminescence isn't settled, since with the atoms held the charge of −1 didn't stay on the defect, so these numbers are only for information. The atoms then move, by 5.1 amu^½ Å in mass-weighted distance, and give 2.45 eV to phonons, so the emission peaks at 0.03 eV. Of that relaxation, 0.33 eV is the correction for the cell's size, mostly for the ions' polarisation beyond it. The motion and its forces are only those within the cell. By the forces that set off that motion, the phonons' mean energy is 38 meV, and so the Huang–Rhys factor is 65. That makes the band 0.72 eV wide at half its height in the cold, and 0.91 eV at 300 K. The two states' parabolas cross 0.00 eV up, which is the classical barrier to capture without light. Any error in HSE06's gap passes into these energies.", "At a charge of −2 at least one starting structure didn't settle, or rearranged the whole cell, and is left out.", "These further numbers aren't settled. A state at a charge of −2 isn't counted, since the whole cell rearranged. If it is counted, then by r²SCAN's own states, at +2, 0, −1 and −2, (−1/−2) lies 1.92 eV below the conduction-band bottom. A rearranged cell's energy may include the 0.88 eV that the perfect supercell gains too."]}, "run_times": {"this_property": ["Our DFT code, r²SCAN single point (6 atoms, 108 k-points): 7 s on 4 vCPUs (AMD EPYC).", "Our DFT code, HSE06 single point with band energies (6 atoms, 75 k-points, bands at 5 k-points): 25 s on 16 vCPUs (AMD EPYC).", "Our DFT code, r²SCAN single point with band energies (6 atoms, 196 k-points, bands at 4 k-points): 5 s on 4 vCPUs (AMD EPYC).", "Our DFT code, r²SCAN DFPT Γ-point phonons, permittivity and Born charges with their ground state (6 atoms, 108 k-points, further k-points of its own for the field's response): 11 s on 16 vCPUs (AMD EPYC).", "pydefect, finite-size charge corrections, 12 runs: 2 to 4 s each on 4 vCPUs (Intel Xeon), summing to 37 s.", "Its runs, timed or not, include those on the perfect crystal, and any on an element, but not those behind its hull of competing phases."]}}